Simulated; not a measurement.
{"what": "The passage of one Ga atom through monolayer 1T-HfS₂ with one S vacancy in the upper face.", "series": ["Metals through monolayer 1T-HfS₂ with one S vacancy in the upper face (the metal changes)", "Ga through openings in monolayer 1T-HfS₂ (the opening changes)", "Ga through sheets with one chalcogen vacancy in the upper face (the sheet changes)"], "method": "Plane-wave PAW DFT in our DFT code, with a smooth cutoff about 360 eV, Gaussian smearing of 0.01 eV, a dipole correction and a search for lower electronic states at each minimum and top. Structures, and every value that names no other method, are from r²SCAN+rVV10 on Γ alone, at its own lattice constant. The values of HSE06+rVV10, rev-vdW-DF2, RPBE are single points at those structures, and not their own minima or saddles. HSE06's rVV10 has our DFT code's own fitted damping. RPBE has no dispersion. Each value under energies includes the change that r²SCAN+rVV10 gave on a Γ-centred 3×3 k-mesh. The periodic cell is neutral, with one guest, and the sheet free-standing, with no substrate, metal film or field. Energies are static, with no zero-point or thermal terms, and with collinear spin and no spin–orbit coupling.", "search": "The learned potential PET-MAD-S 1.6 proposed the structures: it dropped the atom on up to ten spots of each face (or of one, where they're alike) and put it at 16 random places in the sheet, all within 2.7 Å of the defect's middle, and relaxed 13 ways through, of which 1 had its minima relaxed in DFT. The minima and tops given here were then relaxed in r²SCAN+rVV10, with every atom free and the cell fixed, the tops by a climbing elastic band. The atom was also dropped into the widest channel in r²SCAN+rVV10 itself. The path is the lowest over all those hops, which may be joined through copies by symmetry. Hops that looked far lower than the highest weren't climbed. No path was tried on which the atom stays behind in place of one of the sheet's, so a lower route may exist.", "lab_check": "The barriers are unchecked, as we found no measured one for a metal's passage through a known opening. Against related measurements, mostly on supported sheets or bulk crystals, r²SCAN+rVV10 missed two of our marks. Taking a top under the free atom's energy plus 0.3 eV as passable, it gave 4 of 5 reported outcomes (3 of them inferred with DFT's help), but not the only one that was blocked, Au at bilayer silica. For K on graphene it gave a binding 46% (0.46 eV) stronger, and a height just over 7% lower, than those on graphite, against marks of 25% and 7%. It met our marks on 6 bond lengths in graphene's holes (1.2% off on average; 4 are EXAFS fits of N-doped carbon powders) and on adatoms' sites and magnetism (5 of 6 right, but not Co's site).", "known_errors": "The search can miss a lower path or minimum. A second one, with other random starts and twice the effort, moved 5 of 58 random cases' barriers by over 0.1 eV: one down by 0.4 eV (53%), and four up by 8 to 14%. Another learned potential led DFT to a barrier over 0.1 eV lower in 2 of 27 (by 4 to 5%), and to such a deeper minimum in 1 of 28 (by 7% of its binding). Cells about twice as large moved 10 barriers by 0.05 eV on average (1.5% of their mean, but 45% of the smallest), and their binding energies by up to 7%, though the cases that depend most on the k-mesh weren't among them. In 4 cases VASP, on the same structures, differed by up to 0.02 eV in the barrier (at most 8%) and up to 0.13 eV in the binding energy (29% of that one).", "definitions": "A minimum counts if the guest has pulled none of the sheet's atoms from its place and lies within 3.5 Å of the defect's axis, or else only where no other was found. A landing is the lowest such one that an atom dropped from that side relaxed into, which can lie within the sheet, or at which the proposed paths stopped at over 1.9 Å from the middle on that side, if the way from there has the same top. A barrier is the path's top over that landing, so it leaves out the energy to get away again afterwards. The binding energy is the free atom's and the empty sheet's, less that of the deepest minimum that counts, which needn't lie on the path. A height is over the sheet's middle plane, as that lies about the atom. The solid metal is α-Ga.", "empty_sheet": {"cell": "Hf16S31", "unstrained_lattice_constant_A": 3.633, "faces_are_alike": false, "widest_straight_channel_radius_to_the_nuclei_A": 2.03, "cell_moment_muB": {"r²SCAN+rVV10": 0.0, "HSE06+rVV10": 0.0, "rev-vdW-DF2": 0.0, "RPBE": 0.0}, "highest_filled_and_lowest_empty_level_from_the_upper_vacuum_eV": {"r²SCAN+rVV10": [-5.13, -4.97], "HSE06+rVV10": [-5.17, -4.81]}, "about": "This is the lowest form that was found from starts near the plain cut. One whose atoms have hopped to other sites could be lower.", "largest_move_as_the_opening_relaxed_A": 0.41}, "free_atom_moment_muB": {"r²SCAN+rVV10": 1.0, "HSE06+rVV10": 1.0, "rev-vdW-DF2": 1.0, "RPBE": 1.0}, "energies": {"barrier_from_above_eV": {"r²SCAN+rVV10": 2.59, "HSE06+rVV10": 2.65, "rev-vdW-DF2": 2.68, "RPBE": 2.67}, "barrier_from_below_eV": {"r²SCAN+rVV10": 2.14, "HSE06+rVV10": 2.08, "rev-vdW-DF2": 2.44, "RPBE": 2.43}, "binding_energy_eV": {"r²SCAN+rVV10": 2.43, "HSE06+rVV10": 2.52, "rev-vdW-DF2": 2.32, "RPBE": 1.83}, "top_over_the_free_atom_eV": {"r²SCAN+rVV10": 0.16, "HSE06+rVV10": 0.12, "rev-vdW-DF2": 0.36, "RPBE": 0.84}, "deepest_minimum_over_the_solid_metal_eV": {"r²SCAN+rVV10": 0.6}, "top_over_the_solid_metal_eV": {"r²SCAN+rVV10": 3.19}, "deepest_minimum_over_an_adatom_on_the_perfect_sheet_eV": {"r²SCAN+rVV10": -0.22, "HSE06+rVV10": -0.32, "rev-vdW-DF2": -0.01, "RPBE": 0.0}, "top_over_an_adatom_on_the_perfect_sheet_eV": {"r²SCAN+rVV10": 2.37, "HSE06+rVV10": 2.33, "rev-vdW-DF2": 2.66, "RPBE": 2.66}}, "agreement": {"barrier_from_above": "The 4 functionals span 0.09 eV (3% of r²SCAN+rVV10's value), and agree on the sign.", "binding_energy": "The 4 functionals span 0.69 eV (28% of r²SCAN+rVV10's value), and agree on the sign.", "top_over_the_free_atom": "The 4 functionals span 0.72 eV (450% of r²SCAN+rVV10's value), and agree on the sign."}, "rates": {"about": "log₁₀ of the passages a second of an atom at the upper landing, by Arrhenius's law with an assumed, and not calculated, attempt frequency of 10¹³ per second. It leaves out getting away on the far side, and the atom's leaving by easier ways.", "at_100_C": {"r²SCAN+rVV10": -22.0, "HSE06+rVV10": -22.8, "rev-vdW-DF2": -23.2, "RPBE": -23.1, "spread_in_decades": 1.2}, "at_400_C": {"r²SCAN+rVV10": -6.4, "HSE06+rVV10": -6.8, "rev-vdW-DF2": -7.1, "RPBE": -7.0, "spread_in_decades": 0.7}}, "landing_from_above": {"height_A": 2.63, "nearest_neighbours_A": {"S": [2.69, 2.69], "Hf": [3.36, 3.36]}, "guest_hirshfeld_moment_muB": 0.01, "guest_bader_charge_e": 0.25, "largest_move_of_a_sheet_atom_A": 0.28, "cell_moment_muB": {"r²SCAN+rVV10": 1.0, "HSE06+rVV10": 1.0, "rev-vdW-DF2": 1.0, "RPBE": 1.0}, "about_the_moments": "On the finer k-mesh r²SCAN+rVV10 gives the cell 0.56 μB, so these moments, and the splitting of any levels, come partly from the coarser one.", "highest_filled_and_lowest_empty_level_from_the_upper_vacuum_eV": {"r²SCAN+rVV10": [-5.05, -4.96], "HSE06+rVV10": [-5.08, -4.82]}}, "landing_from_below": {"height_A": -3.16, "nearest_neighbours_A": {"S": [2.68, 2.71, 2.72]}, "guest_hirshfeld_moment_muB": 0.0, "guest_bader_charge_e": 0.68, "largest_move_of_a_sheet_atom_A": 0.1, "cell_moment_muB": {"r²SCAN+rVV10": 1.0, "HSE06+rVV10": 1.0, "rev-vdW-DF2": 1.0, "RPBE": 1.0}, "highest_filled_and_lowest_empty_level_from_the_upper_vacuum_eV": {"r²SCAN+rVV10": [-5.09, -5.01], "HSE06+rVV10": [-5.12, -4.86]}}, "top_of_the_path": {"height_A": -1.54, "nearest_neighbours_A": {"S": [2.29, 2.35, 2.35], "Hf": [2.57, 2.85, 2.85]}, "guest_hirshfeld_moment_muB": 0.01, "guest_bader_charge_e": 0.2, "sheet_bonds_opened": ["Hf–S from 2.51 to 3.03 Å", "Hf–S from 2.51 to 3.03 Å"], "largest_move_of_a_sheet_atom_A": 0.58, "cell_moment_muB": {"r²SCAN+rVV10": 1.0, "HSE06+rVV10": 1.0, "rev-vdW-DF2": 1.0, "RPBE": 1.0}, "about_the_moments": "On the finer k-mesh r²SCAN+rVV10 gives the cell 0.33 μB, so these moments, and the splitting of any levels, come partly from the coarser one.", "highest_filled_and_lowest_empty_level_from_the_upper_vacuum_eV": {"r²SCAN+rVV10": [-5.22, -5.06], "HSE06+rVV10": [-5.26, -4.91]}, "energy_of_bending_the_sheet_alone_eV": 2.06}, "path": {"about": "From above to below, in r²SCAN+rVV10, without the finer mesh. Energies count from the landing from above, and the images' include the smearing's entropy.", "steps": [{"minimum_eV": 0.0, "height_A": 2.63, "nearest_neighbours_A": {"S": [2.69, 2.69], "Hf": [3.36, 3.36]}}, {"hop": "climbed", "top_eV": 2.42, "images_height_A": [2.63, 2.67, 2.37, 1.21, 0.28, -0.68, -1.54, -2.56, -3.16], "images_eV": [0.0, 0.08, 0.09, 0.89, 1.89, 2.28, 2.42, 1.37, 0.26], "images_cell_moment_muB": [1.0, 1.0, 3.0, 1.0, 1.0, 1.0, 1.0, 1.0, 1.0]}, {"minimum_eV": 0.26, "height_A": -3.16, "nearest_neighbours_A": {"S": [2.68, 2.71, 2.72]}}], "crosses_this_far_from_the_axis_A": 0.1}, "structures": {"about": "Cartesian positions in Å, from r²SCAN+rVV10, of the guest and of 24 of the sheet's atoms about its way.", "cell": [[14.533, 0.0, 0.0], [-7.267, 12.586, 0.0], [0.0, 0.0, 17.0]], "empty": ["Hf -2.09 1.21 -0.27", "S -1.76 -1.01 -1.39", "S -1.82 3.06 1.38", "S -3.79 2.19 -1.58", "Hf 1.86 -5.30 0.06", "Hf 0.00 -2.41 -0.27", "S 1.74 -3.10 1.38", "S 0.00 -4.37 -1.58", "Hf 2.09 1.21 -0.27", "S 3.56 0.04 1.38", "S 1.76 -1.01 -1.39", "Hf 0.00 4.20 0.01", "S 1.82 3.06 1.38", "S 0.00 2.03 -1.39", "Hf 3.64 -2.10 0.01", "S 3.63 -4.21 -1.41", "S 5.46 -1.04 -1.41", "S 3.79 2.19 -1.58", "S -3.56 0.04 1.38", "S -5.46 -1.04 -1.41", "Hf -1.86 -5.30 0.06", "Hf -3.64 -2.10 0.01", "S -1.74 -3.10 1.38", "S -3.63 -4.21 -1.41"], "landing_from_above": ["Ga 1.09 -0.63 2.43", "Hf -1.98 1.15 -0.20", "S -1.83 -1.01 -1.50", "S -1.78 3.05 1.42", "S -3.75 2.16 -1.45", "Hf 1.83 -5.25 0.06", "Hf 0.01 -2.20 -0.34", "S 1.75 -3.01 1.37", "S 0.02 -4.33 -1.52", "Hf 1.91 1.09 -0.34", "S 3.49 -0.01 1.37", "S 1.87 -1.08 -1.63", "Hf -0.01 4.20 0.01", "S 1.78 2.99 1.35", "S -0.04 2.09 -1.50", "Hf 3.64 -2.10 -0.11", "S 3.63 -4.25 -1.43", "S 5.50 -1.02 -1.43", "S 3.76 2.14 -1.52", "S -3.53 0.02 1.42", "S -5.45 -1.01 -1.39", "Hf -1.82 -5.26 0.07", "Hf -3.64 -2.10 0.01", "S -1.69 -3.04 1.35", "S -3.61 -4.21 -1.40"], "landing_from_below": ["Ga -0.02 -0.02 -3.21", "Hf -2.11 1.23 -0.17", "S -1.72 -0.99 -1.37", "S -1.80 3.09 1.41", "S -3.76 2.17 -1.56", "Hf 1.86 -5.32 0.05", "Hf 0.01 -2.44 -0.17", "S 1.78 -3.10 1.41", "S 0.00 -4.34 -1.55", "Hf 2.11 1.22 -0.19", "S 3.57 0.02 1.39", "S 1.72 -1.00 -1.38", "Hf 0.00 4.25 0.02", "S 1.81 3.09 1.40", "S 0.00 1.99 -1.38", "Hf 3.69 -2.13 0.02", "S 3.62 -4.20 -1.43", "S 5.44 -1.04 -1.45", "S 3.76 2.17 -1.56", "S -3.57 0.02 1.39", "S -5.45 -1.04 -1.43", "Hf -1.86 -5.32 0.06", "Hf -3.70 -2.14 0.02", "S -1.77 -3.10 1.40", "S -3.62 -4.20 -1.43"], "top_of_the_path": ["Ga 0.00 -0.21 -1.68", "Hf -2.00 1.09 -0.13", "S -2.22 -0.99 -1.73", "S -1.75 3.06 1.36", "S -3.74 2.14 -1.46", "Hf 1.83 -5.26 0.03", "Hf 0.00 -2.24 -0.10", "S 1.76 -3.10 1.40", "S 0.00 -4.22 -1.51", "Hf 2.00 1.09 -0.13", "S 3.54 -0.01 1.45", "S 2.22 -0.99 -1.73", "Hf 0.00 4.27 -0.06", "S 1.75 3.06 1.36", "S 0.00 2.08 -1.72", "Hf 3.64 -2.10 -0.01", "S 3.63 -4.22 -1.44", "S 5.53 -1.02 -1.37", "S 3.74 2.14 -1.46", "S -3.54 -0.01 1.45", "S -5.53 -1.02 -1.37", "Hf -1.83 -5.26 0.03", "Hf -3.64 -2.10 -0.01", "S -1.76 -3.10 1.40", "S -3.63 -4.22 -1.44"]}, "run_times": ["relaxation with r²SCAN+rVV10 in our DFT code (3 atoms): 8 s on 8 vCPUs (AMD EPYC).", "starting structures, relaxed by the learned potential PET-MAD-S 1.6 (47 atoms): 39 s on 4 vCPUs (AMD EPYC).", "r²SCAN+rVV10 relaxations in our DFT code, with searches for lower electronic states, 23 runs (47 to 48 atoms): 51 to 375 s each on 16 vCPUs (AMD EPYC, Intel Xeon).", "a search for resting places and paths, by the learned potential PET-MAD-S 1.6 (48 atoms): 535 s on 8 vCPUs (AMD EPYC).", "r²SCAN+rVV10 climbing elastic band in our DFT code, with a search for lower electronic states at its top (48 atoms): 1,001 s on 16 vCPUs (AMD EPYC).", "single points in our DFT code, with searches for lower electronic states, by r²SCAN+rVV10, rev-vdW-DF2, RPBE, 5 runs (1 to 48 atoms): 237 to 2,020 s each on 16 vCPUs (AMD EPYC, Intel Xeon).", "HSE06+rVV10 single point in our DFT code, started from r²SCAN+rVV10's, with searches for lower electronic states, 3 runs (48 atoms): 22 to 36 s each on one H100.", "single points in our DFT code, with searches for lower electronic states, by r²SCAN+rVV10 (47 atoms): 158 s on 16 vCPUs (AMD EPYC).", "HSE06+rVV10 single point in our DFT code, started from r²SCAN+rVV10's, with searches for lower electronic states, 2 runs (1 to 47 atoms): 25 to 39 s each on one H200.", "r²SCAN+rVV10 relaxation of the solid metal in our DFT code (4 atoms): 23 s on 8 vCPUs (AMD EPYC)."]}